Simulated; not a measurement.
{"step": "SiCl2F2* → SiCl2F* + F*", "face": "δ-Ni₂Si(100)", "about": "Part of a network of reactions for the thermal atomic layer deposition of Ni2Si on itself. The slab was cut from the crystal at rev-vdW-DF2's lattice (a = 5.016, b = 3.715, c = 7.040 Å), and is 6.9 Å thick, with its lowest 44% of atoms held and Ni outermost. In rev-vdW-DF2 it had the lowest surface energy, by only 1 to 3%, of 57 endings of 9 low-index faces that aren't polar, each in its smallest cell, at chemical potentials midway between those of the film's equilibria with its two neighbouring solids. In rev-vdW-DF2's tests of this slab with Cl, CO and an adatom, a finer k-mesh than the energies' moved an energy of adsorption by up to 0.007 eV (0.5%), a wider cell (where the site was the same) by 0.009 eV (0.7%), and more held layers by 0.07 eV (5.0%), where the percentages are of those energies' mean size. The film is taken to be this form of the crystal, though it may grow in another, or be amorphous.", "method": "Plane-wave PAW DFT in our DFT code. rev-vdW-DF2 made the structures and vibrations, from starts that learned potentials proposed, and r²SCAN+rVV10, optB88-vdW and RPBE are single points on those structures. optB88-vdW is close kin to rev-vdW-DF2, so their agreement shows little, and RPBE has no dispersion, so it binds large fragments too weakly. A star marks what is adsorbed. Each fragment is alone in its cell on a clean face, where a film that grows is crowded and rough. Energies are electronic, with no zero-point energy unless they say so. The slab is Ni48Si24, with its lowest 32 atoms held, in a cell of 1.05 nm² by 25 Å, with a dipole correction. Its k-mesh is 2×2 shifted for structures and 3×3 for energies, which are extrapolated from a Gaussian smearing of 0.2 eV. Each energy had a search for lower electronic states. rev-vdW-DF2's also tested for a magnet, and the other methods have spin only where it found one. Wavenumbers are with the slab held still, so by the reduced mass the stretch of a bond to one of its atoms is too low, by up to about half where that atom is much the lighter. Reactants and products are each at their lowest found, and apart, from runs that aren't among those timed here. For a metal complex that any cycle doses, a whole silane, H2, O2, O3 and N2O, that is only among the forms in which it lands from the gas. Free molecules and solids were relaxed in rev-vdW-DF2 too, in cells and meshes of their own, and each method has one cutoff for them and the slab. Atoms count as bonded within 1.22 times the sum of their covalent radii plus 0.1 Å, and hollows of different stacking aren't told apart.", "search": "The learned potential PET-MAD began 36 scans and 80 guesses with the bonds half made, and refined the lowest. Another learned potential climbed from 32 copies of the lowest tops. DFT tried 3 of the lowest paths, and a lower one may exist. Moves between sites and conformers are taken to be faster than the step. One calculator jumped between all these structures, which is the likely cause of any warning on its trajectory's energy.", "known_errors": ["Against 15 barriers of small molecules on Ru, Rh, Ir and NiAl, derived from measurements (three are those of functionals that match molecular beams, one of them RPBE), the mean absolute error was 0.41 eV (46% of the mean size) in rev-vdW-DF2, 0.50 (55%) in r²SCAN+rVV10, 0.35 (39%) in optB88-vdW and 0.16 (18%) in RPBE. On average rev-vdW-DF2 put the 7 from the gas 0.56 eV (77%) too low, the 5 splittings on the surface 0.29 eV (31%) too low and the 3 recombinations 0.28 eV (22%) too high. In rev-vdW-DF2, 29 differences between them of over 0.2 eV (0.87 on average) were 58% off, and 86% had the right sign. So rev-vdW-DF2 missed our pass mark (0.2 eV and 25%, with differences under 50% off and 85% right in sign). RPBE met it. Trends between faces are barely tested. No measured case had a halogen, a precursor or a large ligand, or was on Mo or a silicide.", "A random 162 steps were searched again on PET-MAD alone, about three times as hard and from another seed. In rev-vdW-DF2 its top was over 0.1 eV lower (about 14% of a typical barrier) in 24, and that much higher in 11. Only 10 of the lower ones were converged saddles that lead to the products, and those were at most 0.5 eV lower.", "As a test of the program alone, VASP made r²SCAN+rVV10 single points on the same structures for 1099 steps of smaller fragments without spin. Its barriers differed from our DFT code's by a mean 0.004 eV (0.6% of their mean size), and by at most 0.03."], "outcome": "On the lowest proposed path DFT couldn't converge this step's saddle, so the barrier is only an estimate, which may be too high or too low. The top is no stationary point: DFT relaxed it with its reacting coordinates held where PET-MAD's path was highest, and with springs on any other bond within the adsorbate that was about to part. ", "reaction_energy_eV": {"rev-vdW-DF2": -0.25, "r²SCAN+rVV10": -0.07, "optB88-vdW": -0.27, "RPBE": -0.19, "range": "0.20 eV, 103% of their mean size (0.20 eV without RPBE)", "signs": "agree"}, "in_rev-vdW-DF2": {"apart": {"SiCl2F2*": "Cl to 1 Ni (×2)", "F*": "F to 1 Si", "SiCl2F*": "Si to 1 Ni; Cl to 1 Ni (×2)"}, "at_the_top": {"bonds_to_the_slab_Å": {"Cl4–Ni(s)": [2.38], "Cl5–Ni(s)": [2.31]}, "own_bonds_Å": {"F1–Si2": 1.58, "Si2–F3": 1.6, "Si2–Cl4": 2.05, "Si2–Cl5": 2.04}, "bader_charge_e": -0.02, "bader_charges_e": {"F1": -0.83, "Si2": 3.09, "F3": -0.85, "Cl4": -0.71, "Cl5": -0.71}, "work_function_eV": {"clean": 4.95, "with_it": 4.39}, "d_band_centre_of_the_bonded_atoms_when_clean_eV": -1.34, "largest_move_of_a_slab_atom_Å": 0.21, "wavenumbers_cm-1": "37 39 55 72 106 133 163 207 232 285 303 462 579 836 928", "structure_Å": "F1 0.00 0.00 4.37; Si2 0.25 0.05 2.81; F3 -0.81 -0.94 2.14; Cl4 2.15 -0.58 2.42; Cl5 -0.04 2.01 2.29; Ni(s) 2.33 -0.80 0.05; Ni(s) -0.29 1.71 0.01"}}, "notes": ["SiCl2F2* is taken as it lands from the gas, with no full bond from its Si to the slab. A form with one may be much lower, and may be the one in which it lands on another face.", "Past the top further bonds part, to give SiClF* + Cl* + F*, so the path doesn't end at the equation's products, and any backward rate follows only from detailed balance.", "In RPBE the reactant lies above the free molecule at this structure, so that method's rates here mean little."], "run_times": ["a search for a fragment's poses with the learned potential PET-MAD (77 atoms): 846 s on 16 vCPUs (Intel Xeon).", "a search for a step's saddles with the learned potential PET-MAD (77 atoms): 2,556 s on 16 vCPUs (AMD EPYC).", "rev-vdW-DF2 search for a saddle and its ends in our DFT code, with the learned potential PET-MAD choosing the steps, 2 runs (77 atoms): 573 to 7,844 s each on 16 vCPUs (Intel Xeon).", "rev-vdW-DF2 relaxation of a slab in our DFT code (72 atoms): 23 s on 16 vCPUs (AMD EPYC).", "rev-vdW-DF2 single point on a slab in our DFT code, with a search for lower electronic states, 3 runs (72 to 77 atoms): 17 to 387 s each on 16 vCPUs (AMD EPYC, Intel Xeon).", "r²SCAN+rVV10 single point on a slab in our DFT code, with a search for lower electronic states, 2 runs (72 to 77 atoms): 100 to 505 s each on 16 vCPUs (AMD EPYC, Intel Xeon).", "optB88-vdW single point on a slab in our DFT code, with a search for lower electronic states, 2 runs (72 to 77 atoms): 37 to 44 s each on 16 vCPUs (AMD EPYC).", "RPBE single point on a slab in our DFT code, with a search for lower electronic states, 2 runs (72 to 77 atoms): 30 to 143 s each on 16 vCPUs (AMD EPYC, Intel Xeon).", "searches for saddles and their ends with a learned potential, and not DFT (77 atoms): 18 s on one shared H100.", "rev-vdW-DF2 force constants of an adsorbate by finite differences in our DFT code (77 atoms): 375 s on 16 vCPUs (AMD EPYC)."]}